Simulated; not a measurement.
{"formula": "Na2Ga2GeSe6", "space_group": "Fdd2", "property": "surface energy and band edges", "of": {"face": "(1 0 1)", "terminations": ["GaSe, with Na at 0.39 Å beneath it as cut", "Se, with Ge at 0.86 Å beneath it as cut"]}, "method": {"name": "r²SCAN+rVV10 on a slab", "program": "dft"}, "notes": ["The cut isn't flat, but goes round some atoms.", "The cut breaks 6.7 Na–Se (2.91 to 3.48 Å), 1.1 Ga–Se (2.41 Å) and 1.1 Ge–Se (2.35 Å) bonds per nm², for the two new faces together.", "The slab's two sides differ, so its energy and stress are their means, and any pair of numbers is in the order of the terminations.", "The slab is bare and stoichiometric. A learned potential (PET-OMat) chose its cut.", "The remaining notes are on the crystal's structure and ground state.", "The gap in r²SCAN+rVV10 is typically 20 to 30% too narrow, by our tests."], "caution": "Some of these results are doubtful; see the notes after them.", "values": {"mean_surface_energy_J_per_m2": null, "ionisation_energy_eV": null, "electron_affinity_eV": null}, "structure": {"cell": {"a": 13.199, "b": 23.62, "c": 7.531}, "sites": [["Na", "16b", 0.084, 0.2042, 0], ["Ga", "16b", 0.1112, 0.1164, 0.538], ["Ge", "8a", 0, 0, 0.2481], ["Se", "16b", 0.0459, 0.4223, 0.5705], ["Se", "16b", 0.0621, 0.3594, 0.0773], ["Se", "16b", 0.1078, 0.2716, 0.6759]], "relaxed_in": "r²SCAN+rVV10", "starting_structure": "a calculated one from the Materials Cloud three-dimensional crystals database, as copied in the data set Massive Atomic Diversity", "slab": {"atoms": 132, "thickness_A": 19.6, "surface_cell": {"a": 7.6, "b": 23.62, "gamma": 90.0}}}, "ground_state": {"method": "r²SCAN+rVV10", "program": "dft", "energy_above_hull_meV_per_atom": 0, "magnetic_order": "none"}, "notes_on_the_results": {"notes": ["As cut, the slab has an electric field inside, from a polar cut or from charge that passes between its sides, and it wasn't relaxed. Another termination of this face needn't have one. Such a field tilts a slab's levels, and makes its energy depend on its thickness. So its figures are unreliable, and none is given as a value."], "on_the_method": {"known_error": "None applies, since it gives no value."}}, "run_times": {"this_property": ["The learned potential PET-OMat, first guess at the structure, which DFT may not use (22 atoms): 8 s on 4 vCPUs (AMD EPYC).", "The learned potential PET-OMat, screening and relaxations of candidate slabs, 6 runs: from 69 s (at most 128 atoms, 1 face) to 7.4 min (at most 128 atoms, 13 faces) on 16 vCPUs, summing to 17 min.", "r²SCAN+rVV10 single point, 37 runs: from 20 s (22 atoms, 24 k-points) to 17 min (132 atoms, 20 k-points, cell with vacuum) on 16 vCPUs, summing to 2.4 h.", "r²SCAN+rVV10 single point, 4 runs (22 atoms): from 45 s (24 k-points) to 91 s (30 k-points) on 4 vCPUs (Intel Xeon), summing to 4.4 min.", "r²SCAN+rVV10 relaxation in a fixed cell, 8 runs (6 k-points, cell with vacuum): from 81 s (44 atoms, 8 steps) to 5.4 min (88 atoms, 8 steps) on 16 vCPUs (Intel Xeon), summing to 25 min.", "r²SCAN+rVV10 single point with band energies, 3 runs (6 k-points, bands at 17 k-points, cell with vacuum): from 2.9 min (66 atoms) to 7.9 min (88 atoms) on 16 vCPUs (Intel Xeon), summing to 16 min.", "r²SCAN+rVV10 single point with band energies, 2 runs (22 atoms, bands at 1 k-point): 35 s (12 k-points) and 38 s (15 k-points) on 4 vCPUs (Intel Xeon).", "HSE06 single point with band energies (22 atoms, 15 k-points, bands at 1 k-point): 60 s on 16 vCPUs (Intel Xeon).", "HSE06 single point (44 atoms, 2 k-points, cell with vacuum): 97 s on 16 vCPUs (Intel Xeon).", "Together these used 55 vCPU-hours.", "These runs were for 10 cuts of its faces together."]}}